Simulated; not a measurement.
{"formula": "Sr2BiH", "space_group": "P4/nmm", "property": "band gap", "method": {"name": "HSE06, without phonons or spin–orbit coupling, but for the values that name the coupling", "program": "dft", "known_error": "In our tests on 56 compounds of Tl, Pb or Bi, HSE06 without spin–orbit coupling missed the measured gap by 0.5 eV on average, and was usually too wide."}, "notes": ["HSE06's band edges were sought on its k-mesh, at points where the ground state's bands lie at or near their edges, and where its own levels pointed to a narrower gap. So a place that symmetry doesn't fix is usually taken from those bands, and is only rough.", "The change that spin–orbit coupling makes to the gap is from HSE06 made self-consistent with it.", "In our tests on 16 gaps under 4 eV, HSE06 with the coupling was 0.2 eV narrower than measured on average, and it can be 1 eV narrower in an ionic crystal.", "Coordinates of k are in the reciprocal axes of the conventional cell."], "structure": {"origin_choice": 2, "cell": {"a": 4.901, "c": 9.252}, "sites": [["Sr", "2a", 0.75, 0.25, 0], ["Sr", "2c", 0.25, 0.25, 0.3528], ["Bi", "2c", 0.25, 0.25, 0.7233], ["H", "2c", 0.25, 0.25, 0.0848]], "relaxed_in": "r²SCAN+rVV10", "starting_structure": "a calculated one, made by putting other elements into a structure from the Materials Project or the Crystallography Open Database and relaxing it with the learned potential PET-OMat"}, "values": {"band_gap_eV": 1.3, "gap_type": "indirect", "valence_top_at": "near k = (0.06, 0.02, 0.5)", "conduction_bottom_at": "M", "least_direct_gap_eV": 1.68, "least_direct_gap_at": "Γ", "band_gap_with_spin_orbit_eV": 0.79, "least_direct_gap_with_spin_orbit_eV": 1.14}, "ground_state": {"method": "r²SCAN+rVV10", "program": "dft", "energy_above_hull_meV_per_atom": 0, "band_gap_eV": 1.09, "band_gap_with_spin_orbit_eV": 0.62, "magnetic_order": "none"}, "run_times": {"this_property": ["HSE06 single point with band energies, 2 runs (8 atoms): 6 s (18 k-points, bands at 3 k-points) and 10 s (64 k-points, bands at 1 k-point) on 16 vCPUs (AMD EPYC).", "HSE06+SOC single point with band energies (8 atoms, 18 k-points, bands at 3 k-points): 49 s on 16 vCPUs (AMD EPYC).", "Together these used 17 vCPU-minutes."]}}